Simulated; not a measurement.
{"formula": "KMnAlH6", "space_group": "P-6m2", "property": "altermagnetism and spin splitting", "method": {"name": "r²SCAN", "program": "dft", "known_error": "Its classing of a given order agreed with a second analysis for all 137 antiferromagnets in our tests, so it is as sure as the calculated order and structure."}, "notes": ["The remaining notes are on the crystal's structure and ground state.", "r²SCAN can choose the wrong magnetic order, or give one to a crystal that really has none."], "caution": "The crystal's structure or ground state is in some doubt; see the notes after the results.", "structure": {"cell": {"a": 4.43, "c": 5.464}, "sites": [["K", "1a", 0, 0, 0], ["Mn", "1d", "1/3", "2/3", 0.5], ["Al", "1f", "2/3", "1/3", 0.5], ["H", "6n", 0.4847, 0.5153, 0.2946]], "relaxed_in": "r²SCAN", "starting_structure": "a calculated one from the Alexandria database"}, "values": {"is_altermagnet": false, "largest_spin_moment_within_a_sphere_μB": 0.59}, "ground_state": {"method": "r²SCAN", "program": "dft", "energy_above_hull_meV_per_atom": 32, "magnetic_order": "antiferromagnetic"}, "notes_on_the_results": {"notes": ["In the calculated order, spins are opposed in 2/3 of the Mn–Mn pairs at 4.43 Å and in all at 5.46 Å. The real crystal's pattern can be another.", "It isn't an altermagnet, since a translation takes one spin's atoms to the other's, which makes the two spins' bands the same at every k-point. None of the orders that were searched is one.", "The remaining notes are on the crystal's structure and ground state.", "In its magnetic order, a distortion strains the crystal by up to 2.6% and shifts atoms by up to 0.06 Å, which is averaged out in the structure that is given.", "Without a U, the gap in r²SCAN of a compound with moments on an open d shell can be several times too narrow."]}}